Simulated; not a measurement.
{"formula": "Mn2FeNbO6", "space_group": "R3", "property": "phonon spectrum", "method": {"name": "harmonic phonons by finite displacements in r²SCAN+U", "program": "The DFT code for the forces and phonopy 4.13 for the interpolation, with our own scripts for the force constants and sums", "known_error": "In our tests of r²SCAN on magnetic insulators, mostly with a U, the highest optical frequency at Γ, without any longitudinal shift, was typically 1% from the measured one and at worst 35% (17 crystals), and the entropy, which lacks the spins' part, up to 22% too low (4)."}, "notes": ["The force constants are from frozen waves at 4 distinct wavevectors, on a superlattice that is at least 10 Å across.", "The LO–TO splitting is from Born charges and ε∞ found by perturbation theory with PBEsol+U, on the crystal as relaxed in PBEsol+U, with a U of 3.5 eV on Fe and 3.9 eV on Mn, so the longitudinal modes and the highest frequency are less sure than the rest.", "The optical frequencies at Γ are without the shift of the longitudinal modes.", "The sums over the modes are given whether or not the crystal survives to each temperature, and leave out anharmonicity, thermal expansion and the spins' part.", "An instability between the calculated wavevectors could be missed, as could a weak one to a uniform strain.", "The Debye temperature is that of a Debye spectrum with the same mean frequency, and can lie far from the usual one, which rests on the sound waves.", "The dispersion's lines are in the reciprocal axes of the conventional cell, and run from Γ up to the wave that doubles the primitive cell. A point with * is interpolated, which is least sure for the lowest branches, and can make a real mode imaginary. At ζ = 0 the longitudinal modes have their shift for that direction.", "Wavevectors q are in the reciprocal axes of the conventional cell.", "The remaining notes are on the crystal's structure and ground state.", "A non-collinear magnetic order, of which none was calculated, may be lower.", "In our tests on oxides, the gap in r²SCAN with a U missed measured ones by 0.5 eV on average, and was about as often too wide as too narrow.", "r²SCAN+U can choose the wrong magnetic order, or give one to a crystal that really has none."], "structure": {"cell": {"a": 5.263, "c": 13.979}, "sites": [["Mn", "3a", 0, 0, 0], ["Mn", "3a", 0, 0, 0.4939], ["Fe", "3a", 0, 0, 0.719], ["Nb", "3a", 0, 0, 0.2156], ["O", "9b", 0.0491, 0.3416, 0.2804], ["O", "9b", 0.0529, 0.7011, 0.7816]], "relaxed_in": "r²SCAN+U (U = 1.7 eV on Mn and 2.5 eV on Fe)", "starting_structure": "a calculated one from the Materials Project"}, "values": {"has_imaginary_modes": false, "highest_frequency_cm-1": 765, "optical_frequencies_at_gamma_cm-1": [138, 174, 174, 186, 201, 201, 207, 225, 225, 246, 246, 287, 287, 315, 334, 334, 361, 390, 427, 427, 473, 526, 526, 543, 579, 579, 756], "highest_longitudinal_frequency_at_gamma_cm-1": 765, "frequencies_at_zone_boundary_cm-1": {"q = (0, 1/2, 1)": [98, 116, 122, 129, 148, 157, 174, 176, 201, 225, 231, 246, 273, 284, 301, 312, 318, 326, 375, 387, 398, 422, 437, 459, 516, 534, 547, 610, 695, 742], "q = (1/2, 0, 1/2)": [101, 104, 108, 129, 137, 157, 201, 210, 216, 221, 230, 252, 264, 270, 282, 297, 319, 337, 356, 363, 404, 427, 432, 453, 503, 552, 566, 612, 711, 749], "q = (0, 0, 3/2)": [106, 106, 122, 122, 125, 157, 210, 218, 218, 236, 236, 240, 266, 266, 296, 296, 334, 364, 364, 370, 402, 402, 447, 478, 513, 513, 584, 584, 688, 760]}, "dispersion_cm-1": {"(ζ, 0, 0)": {"ζ = 0": [0, 0, 0, 138, 174, 185, 186, 201, 201, 207, 225, 237, 246, 257, 287, 292, 315, 334, 361, 390, 408, 427, 473, 473, 526, 543, 547, 579, 702, 756], "ζ = 3/4*": [83, 104, 125, 134, 153, 162, 183, 193, 207, 227, 237, 249, 266, 283, 291, 296, 328, 336, 362, 378, 410, 419, 444, 458, 511, 533, 564, 599, 699, 751], "ζ = 3/2": [98, 116, 122, 129, 148, 157, 174, 176, 201, 225, 231, 246, 273, 284, 301, 312, 318, 326, 375, 387, 398, 422, 437, 459, 516, 534, 547, 610, 695, 742]}, "(ζ, ζ, 0)": {"ζ = 0": [0, 0, 0, 138, 174, 185, 186, 201, 201, 207, 225, 237, 246, 257, 287, 292, 315, 334, 361, 390, 408, 427, 473, 473, 526, 543, 547, 579, 702, 756], "ζ = 1/3*": [102, 113, 124, 130, 137, 150, 162, 194, 217, 233, 238, 246, 268, 278, 292, 311, 327, 336, 358, 378, 399, 414, 436, 442, 510, 535, 567, 618, 703, 744], "ζ = 1/2": [98, 116, 122, 129, 148, 157, 174, 176, 201, 225, 231, 246, 273, 284, 301, 312, 318, 326, 375, 387, 398, 422, 437, 459, 516, 534, 547, 610, 695, 742]}, "(0, 0, ζ)": {"ζ = 0": [0, 0, 0, 138, 174, 174, 190, 201, 201, 225, 225, 246, 246, 287, 287, 301, 334, 334, 347, 388, 411, 427, 427, 474, 526, 526, 579, 579, 669, 765], "ζ = 3/4*": [61, 62, 117, 134, 148, 154, 183, 208, 216, 231, 235, 248, 262, 277, 286, 298, 340, 340, 351, 378, 417, 417, 432, 476, 517, 520, 580, 586, 678, 764], "ζ = 3/2": [106, 106, 122, 122, 125, 157, 210, 218, 218, 236, 236, 240, 266, 266, 296, 296, 334, 364, 364, 370, 402, 402, 447, 478, 513, 513, 584, 584, 688, 760]}}, "density_of_states": {"bin_width_cm-1": 40, "percent_of_modes": [0, 1, 7, 10, 8, 10, 8, 9, 7, 5, 8, 5, 3, 5, 3, 2, 0, 3, 3, 0]}, "mean_frequency_cm-1": 332, "mean_frequency_by_element_cm-1": {"Mn": 188, "Fe": 237, "Nb": 241, "O": 411}, "debye_temperature_of_the_mean_frequency_K": 636, "widest_gap_cm-1": 51, "branch_groups": [{"branches": 24, "range_cm-1": [0, 478], "kinetic_energy_percent": {"O": 52, "Mn": 25, "Fe": 12, "Nb": 11}}, {"branches": 4, "range_cm-1": [503, 618], "kinetic_energy_percent": {"O": 92}}, {"branches": 1, "range_cm-1": [669, 711], "kinetic_energy_percent": {"O": 89}}, {"branches": 1, "range_cm-1": [741, 765], "kinetic_energy_percent": {"O": 97}}], "zero_point_energy_meV_per_atom": 61.7, "vibrational_free_energy_meV_per_atom": {"50 K": 62, "100 K": 60, "200 K": 51, "298 K": 35, "600 K": -54, "1000 K": -227}, "vibrational_entropy_J_per_K_mol_atoms": {"50 K": 0.9, "100 K": 4.4, "200 K": 12.7, "298 K": 19.9, "600 K": 35.2, "1000 K": 47.5}, "isochoric_heat_capacity_J_per_K_mol_atoms": {"50 K": 2.5, "100 K": 8.1, "200 K": 16.0, "298 K": 19.8, "600 K": 23.4, "1000 K": 24.4}, "isochoric_specific_heat_at_298_K_J_per_g_K": 0.558, "mean_on_site_force_constant_N_per_m": {"Mn": 138, "Fe": 225, "Nb": 448, "O": 184}, "rms_displacement_along_one_axis_at_298_K_Å": {"Mn": 0.082, "Fe": 0.069, "Nb": 0.063, "O": 0.08}, "rms_displacement_along_one_axis_at_0_K_Å": {"Mn": 0.044, "Fe": 0.04, "Nb": 0.033, "O": 0.056}, "rms_displacement_by_axis_at_298_K_Å": {"Mn": {"c": 0.09, "perpendicular to c": 0.077}, "Fe": {"c": 0.072, "perpendicular to c": 0.068}, "Nb": {"c": 0.063, "perpendicular to c": 0.063}, "O": {"c": 0.086, "perpendicular to c": 0.077}}}, "ground_state": {"method": "r²SCAN+U", "program": "dft", "energy_above_hull_meV_per_atom": 36, "magnetic_order": "antiferromagnetic"}, "notes_on_the_results": {"notes": ["The zone's boundary is listed only where a wave doubles the cell. The softest mode there has 46% of its kinetic energy on Mn, 33% on Nb and 16% on O.", "The forces are those of its calculated antiferromagnetic order at 0 K."]}, "run_times": {"this_property": ["r²SCAN+U single point, 93 runs (spin-polarised): from 10 s (20 atoms, 108 k-points) to 53 s (40 atoms, 54 k-points) on 16 vCPUs, summing to 51 min.", "PBEsol+U single point (20 atoms, 49 k-points, spin-polarised): 9 s on 4 vCPUs (AMD EPYC).", "PBEsol+U single point (20 atoms, 196 k-points, spin-polarised): 16 s on 16 vCPUs (AMD EPYC).", "PBEsol+U relaxation (20 atoms, 49 k-points, spin-polarised, 6 steps): 12 s on 16 vCPUs (AMD EPYC).", "PBEsol+U single point with band energies, 2 runs (20 atoms, 196 k-points, spin-polarised): 19 s (bands at 47 k-points) and 23 s (bands at 23 k-points) on 16 vCPUs (AMD EPYC).", "PBEsol+U DFPT permittivity and Born charges with their ground state (20 atoms, 64 k-points, further k-points of its own for the field's response, spin-polarised): 45 s on 16 vCPUs (AMD EPYC).", "phonopy, phonon spectrum and thermal properties from given force constants (10 atoms): 6 s on 4 vCPUs (AMD EPYC).", "phonopy, phonon density of states from given force constants (10 atoms): 4 s on 4 vCPUs (AMD EPYC).", "phonopy, phonon dispersion from given force constants (10 atoms): 2 s on 4 vCPUs (AMD EPYC).", "Together these used 14 vCPU-hours."]}}